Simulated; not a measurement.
{"formula": "ScV2O6", "space_group": "Cm", "property": "orbital make-up of the electronic states", "method": {"name": "r²SCAN+U (U = 1 eV on V), with Löwdin's projections of the states", "program": "our DFT code", "known_error": "In our tests on eleven compounds of Cr to Ni, VASP's U, which acts on other orbitals than our DFT code's, gave the d states 1 to 9 points more of the valence edge, in one made the lowest empty state another band's, and moved the d states' centre up by up to 0.4 eV and the anion's p down by up to 0.6 in the five where those were compared, while another choice of orbitals often changes a share by 10 to 60% of itself."}, "notes": ["Our DFT code projects the states on free atoms' orbitals, made orthogonal by Löwdin's method, and our own script averages over energy, so counts and shares are approximate.", "A shell's centre is the mean energy of the middle 80% of its filled states, over all its element's atoms, and its marks are the means around their 10% and 90% points. Its count includes its share of the bonds, so a formally empty shell has one too.", "What a shell has below the lowest energy that is counted, as in the 2s bands of N, O and F, is left out, so its count can be short.", "Energies are from the valence-band top, and states are counted down to −12 eV. A shell may have gaps between its marks, so its centre is a mean and needn't be a level. Weight in a distant band can pull a mark far out, and the centre too.", "The U lowers the filled states of the shell that it acts on and raises the empty ones, so these figures depend on its size.", "The shares of the highest filled and the lowest empty state are means over any states that are degenerate with them. Those within 0.3 eV can differ, since a flatter band nearby can outweigh that state.", "The rest of the states lies in shells that aren't named, such as most elements' outer s, or in no orbital, as between the atoms. Most metals' empty p shells aren't projected on, so their neighbours' counts and shares take in part of that weight.", "The d shell of Sc is wide enough to take in part of the neighbours' states, so its weight in the filled states can be too high.", "The remaining notes are on the crystal's structure and ground state.", "r²SCAN+U can choose the wrong magnetic order, or give one to a crystal that really has none.", "A U can give moments to a compound with one d electron that really has none, as it does the metal SrVO₃, and VO₂, whose ions really pair."], "caution": "The crystal's structure or ground state is in some doubt; see the notes after the results.", "values": {"filled_shells": {"Sc 3d": {"electrons_per_atom": 1.1, "centre_eV": -4.57, "lower_mark_eV": -5.9, "upper_mark_eV": -2.8}, "V 3d": {"electrons_per_atom": 2.9, "centre_eV": -4.84, "lower_mark_eV": -6.7, "upper_mark_eV": -1.0}, "O 2p": {"electrons_per_atom": 4.8, "centre_eV": -4.31, "lower_mark_eV": -6.4, "upper_mark_eV": -2.7}}, "shares_within_0.3_eV_of_the_valence_band_top_percent": {"V 3d": 75, "O 2p": 21, "Sc 3d": 2, "the rest": 2}, "shares_within_0.3_eV_of_the_conduction_band_bottom_percent": {"V 3d": 77, "O 2p": 16, "Sc 3d": 3, "the rest": 3}, "shares_of_the_highest_filled_state_percent": {"V 3d": 75, "O 2p": 21, "Sc 3d": 1, "the rest": 3}, "shares_of_the_lowest_empty_state_percent": {"V 3d": 77, "O 2p": 19, "Sc 3d": 4, "the rest": 1}, "other_spins_edge_below_the_valence_band_top_eV": 2.15, "other_spins_edge_above_the_conduction_band_bottom_eV": 0.07, "top_and_bottom_have_opposite_spins": false}, "structure": {"cell": {"a": 10.081, "b": 3.49, "c": 6.942, "beta": 100.02}, "sites": [["Sc", "2a", 0, 0, 0], ["V", "2a", 0.2388, 0, 0.6653], ["V", "2a", 0.7427, 0, 0.3027], ["O", "2a", 0.0961, 0, 0.7479], ["O", "2a", 0.196, 0, 0.3746], ["O", "2a", 0.3691, 0, 0.8595], ["O", "2a", 0.6008, 0, 0.0916], ["O", "2a", 0.7717, 0, 0.5945], ["O", "2a", 0.8867, 0, 0.2185]], "relaxed_in": "r²SCAN+U (U = 1 eV on V)", "starting_structure": "a calculated one from the Alexandria database"}, "ground_state": {"method": "r²SCAN+U", "program": "our DFT code", "energy_above_hull_meV_per_atom": 54, "magnetic_order": "ferromagnetic", "kind_of_order_is_decided_in_this_method": false}, "notes_on_the_results": {"notes": ["The remaining notes are on the crystal's structure and ground state.", "The magnetic order is undecided, since the lowest states are too close to rank with confidence.", "The electrons with a U may settle in several states, and this is the lowest that a search found in this cell."]}, "run_times": {"this_property": ["Our DFT code, r²SCAN+U single point with density of states (9 atoms, 405 k-points, 2,312-point k-mesh for the density of states, spin-polarised): 2.6 min on 16 vCPUs (AMD EPYC)."]}}